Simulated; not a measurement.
{"formula": "Np2BrF6", "space_group": "C2/m", "property": "magnetic ground state among collinear orders", "method": {"name": "r²SCAN+U (U = 1 eV on Np)", "program": "dft", "known_error": "Our tests don't give its error for the magnetic order of a compound of Np or Pu, and it can choose the wrong order, or give one to a crystal that really has none."}, "notes": ["The moments are spins alone, and a site's is that within a sphere whose radius is about 0.4 of its atom's shortest bond.", "The values with spin–orbit coupling rest on a further run, with no atom moved and the spins started along c. All the others leave it out. A small change in an actinide's spin doesn't show that the coupling matters little.", "The moments on neptunium are the spins alone, without the orbital moment, which opposes the spin and is usually as large or larger. The real moments on neptunium, and their order, may be quite different, or they may vanish.", "The ground state's two gaps alone don't show whether spin–orbit coupling has inverted the bands."], "caution": "Some of these results are doubtful; see the notes after them.", "structure": {"cell": {"a": 11.656, "b": 4.112, "c": 7.34, "beta": 124.49}, "sites": [["Np", "4i", 0.296, 0, 0.2931], ["Br", "2a", 0, 0, 0], ["F", "4i", 0.2064, 0, 0.5399], ["F", "4i", 0.2303, 0, 0.8923], ["F", "4i", 0.4953, 0, 0.6585]], "relaxed_in": "r²SCAN+U (U = 1 eV on Np)", "starting_structure": "a calculated one from the Alexandria database"}, "values": {"magnetic_order": "ferromagnetic", "kind_of_order_is_decided_in_this_method": false, "net_moment_μB_per_formula_unit": 7.0, "magnetisation_T": 0.56, "site_moments_μB": {"Np": 3.05, "Br": -0.06}, "with_spin_orbit": {"sizes_of_spin_moments_μB": {"Np": 2.91}, "net_spin_moment_μB_per_formula_unit": 6.74}, "without_it_on_the_same_k_points": {"sizes_of_spin_moments_μB": {"Np": 3.05}, "net_spin_moment_μB_per_formula_unit": 7.0}, "list_of_orders": [{"order": "spins opposed in none of the Np–Np pairs at 3.93 Å, none at 4.11 Å, half at 4.28 Å, half at 4.32 Å and none of the bridged Np–Np pairs at 5.70 Å", "energy_meV_per_magnetic_atom": -0.1}, {"order": "parallel spins", "energy_meV_per_magnetic_atom": 0}, {"order": "spins opposed in none of the Np–Np pairs at 3.93 Å, half at 4.11 Å, 1/4 at 4.28 Å, 1/4 at 4.32 Å and none of the bridged Np–Np pairs at 5.70 Å", "energy_meV_per_magnetic_atom": 0.1}, {"order": "spins opposed in none of the Np–Np pairs at 3.93 Å, none at 4.11 Å, none at 4.28 Å, all at 4.32 Å and all of the bridged Np–Np pairs at 5.70 Å", "energy_meV_per_magnetic_atom": 48}]}, "ground_state": {"method": "r²SCAN+U", "program": "dft", "energy_above_hull_meV_per_atom": 61}, "notes_on_the_results": {"notes": ["By their coarse meshes of k-points, the list's energies can be several meV off.", "The crystal's relaxation began in space group Immm with 9 atoms in the primitive cell, and didn't keep that symmetry.", "The magnetic order is undecided, since the lowest states are too close to rank with confidence. One of them has opposed spins and no net moment, and the values are for another. The pairs that Br bridges at over 140° are Np–Br–Np at 5.70 Å (180°).", "This is the lowest state found from 14 collinear starts. The list's distances and energies, per Np, are from rougher runs with fewer k-points, on the structure relaxed from parallel spins. With the two compared states relaxed and with the full k-points, none of them lies lower. The list leaves out further states, from +0.7 up.", "The electrons with a U may settle in several states, and this is the lowest that a search found in this cell. The orbitals with a U have less symmetry than the starting structure, and the atoms were free to follow. An order of f orbitals can distort a crystal far more here than it really does."]}}